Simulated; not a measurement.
{"formula": "SrNi3Pd4O12", "space_group": "Im-3", "property": "magnetic ordering temperature, exchange couplings and magnons", "method": {"name": "r²SCAN linear response, with a classical Monte Carlo", "program": "The DFT code and UppASD 6.0.2"}, "notes": ["These values belong to the calculated collinear order, which may well not be the real one, and another order would have others.", "The spins are turned slightly, with all the electrons free to relax, and the energy is mapped on E = −Σ J e·e over pairs of unit vectors, so a positive J favours parallel spins.", "The response leaves out the U with which the crystal was relaxed.", "The model leaves out anisotropy, which can hold a collinear order against a small gain.", "The Curie–Weiss temperature is much rougher than an ordering temperature, and can have the wrong sign where couplings compete.", "A coupling's neighbours are the number of such pairs that an atom of its first site has, on average.", "The remaining notes are on the crystal's structure and ground state.", "r²SCAN+U can choose the wrong magnetic order, or give one to a crystal that really has none."], "caution": "Some of these results are doubtful; see the notes after them.", "structure": {"cell": {"a": 7.52}, "sites": [["Sr", "2a", 0, 0, 0], ["Ni", "6b", 0, 0.5, 0.5], ["Pd", "8c", 0.25, 0.25, 0.25], ["O", "24g", 0, 0.1783, 0.3123]], "relaxed_in": "r²SCAN+U (U = 2.4 eV on Ni)", "starting_structure": "a calculated one from the Open Quantum Materials Database"}, "values": {"curie_temperature_K": null, "mean_field_temperature_K": null, "curie_weiss_temperature_K": 5.4, "model_keeps_the_order": false, "magnon_bandwidth_meV": null, "mean_spins_with_what_they_induce_μB": {"Ni": 1.87}, "chief_couplings": [{"pair": "Ni–Ni", "distance_Å": 3.76, "neighbours": 4, "J_meV": 3.53}, {"pair": "Ni–Ni", "distance_Å": 5.32, "neighbours": 8, "J_meV": 0.62}, {"pair": "Ni–Ni", "distance_Å": 6.51, "neighbours": 8, "J_meV": -0.51}, {"pair": "Ni–Ni", "distance_Å": 7.52, "neighbours": 2, "J_meV": -5.43}, {"pair": "Ni–Ni", "distance_Å": 7.52, "neighbours": 4, "J_meV": -0.23}, {"pair": "Ni–Ni", "distance_Å": 8.41, "neighbours": 8, "J_meV": 0.25}, {"pair": "Ni–Ni", "distance_Å": 8.41, "neighbours": 8, "J_meV": 0.02}, {"pair": "Ni–Ni", "distance_Å": 9.21, "neighbours": 16, "J_meV": 0.08}, {"pair": "Ni–Ni", "distance_Å": 15.04, "neighbours": 2, "J_meV": -1.11}, {"pair": "Ni–Ni", "distance_Å": 15.04, "neighbours": 4, "J_meV": 0.0}]}, "ground_state": {"method": "r²SCAN+U", "program": "dft", "energy_above_hull_meV_per_atom": 96, "magnetic_order": "ferromagnetic", "kind_of_order_is_decided_in_this_method": false}, "notes_on_the_results": {"notes": ["An oxide or a halide without a gap is often a false metal, whose couplings can be far from the real crystal's.", "In this calculation it is a metal. The moment on Pd (0.16 μB) counts as induced, and not as a spin. Induced moments are by Hirshfeld's partitioning.", "All of one atom's couplings add up to: Ni +1.40 meV. The model fades them out between 12 and 24 Å, and each sum is of the faded ones, though the chief couplings are given whole. Couplings that aren't listed change these sums markedly.", "Cooled in UppASD, the model ends in a spiral with a period of about 14 Å, 6.7 meV per spin below this order. That gain is 90.6% of the cooled state's energy. In that state the Ni–Ni pairs at 3.76 Å that are parallel in this order have a mean cosine of +0.58, and the Ni–Ni pairs at 7.52 Å that are parallel in this order have a mean cosine of −0.32.", "In a classical Monte Carlo (UppASD) the cooled state orders at 24 K, against 56 K in mean field. Since that state isn't the collinear order that was calculated, neither of its temperatures is given as a value. Couplings from small turns may not hold so far from the calculated order, so they suggest only that turning some spins would lower it.", "The response is on a k-mesh of 512 points, with a smearing of 0.1 eV.", "A metal's distant couplings converge slowly. In our test on 142 metals of up to 16 atoms, by the force theorem, a k-mesh 1.5 times as fine, with the couplings faded out by 36 Å, changed the mean-field temperature by a median 1%. It changed those stiffnesses and magnon speeds that we would give as values by a median 3%, and one in ten by over 14%, and it reversed the order's stability against small turns in 9 of the metals.", "The remaining notes are on the crystal's structure and ground state.", "The magnetic order is undecided, since the lowest states are too close to rank with confidence.", "The crystal comes out as a metal with its U, which suits insulators: a U favours moments, and an order of charges or orbitals that would open a gap can be missed."]}, "run_times": {"this_property": ["r²SCAN single point (20 atoms, 4×4×4 k-mesh, spin-polarised, light settings): 14 s on 4 vCPUs (AMD EPYC).", "r²SCAN single point with exchange couplings (20 atoms, 8×8×8 k-mesh, spin-polarised): 7.2 min on 8 vCPUs (Intel Xeon).", "UppASD, classical Heisenberg Monte Carlo temperature scan with the model's ground state (3 spins and 1,185 couplings per cell, supercells of some thousands of spins): 9.2 min on 2 vCPUs (AMD EPYC).", "Together these used 77 vCPU-minutes."]}}